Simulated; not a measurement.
{"formula": "K2PuCl6", "space_group": "C2/m", "property": "magnetic ground state among collinear orders", "method": {"name": "r²SCAN+U (U = 1 eV on Pu)", "program": "dft", "known_error": "Our tests don't give its error for the magnetic order of a compound of Np or Pu, and it can choose the wrong order, or give one to a crystal that really has none."}, "notes": ["The moments are spins alone, and a site's is that within a sphere whose radius is about 0.4 of its atom's shortest bond.", "The values with spin–orbit coupling rest on a further run, with no atom moved and the spins started along c. All the others leave it out.", "A real form can lie above another if it is made at high pressure or temperature. DFT can also misrank two forms, as r²SCAN puts rutile above anatase, and hcp Co above bcc.", "The moments on plutonium are the spins alone, without the orbital moment, which opposes the spin and is usually as large or larger. The real moments on plutonium, and their order, may be quite different, or they may vanish.", "With spin–orbit coupling a gap in r²SCAN+U is usually too narrow, so it needn't be nearer the real one than the gap without."], "caution": "Some of these results are doubtful; see the notes after them.", "values": {"magnetic_order": "ferromagnetic", "kind_of_order_is_decided_in_this_method": false, "net_moment_μB_per_formula_unit": 4.0, "magnetisation_T": 0.17, "site_moments_μB": {"Pu": 3.86}, "with_spin_orbit": {"sizes_of_spin_moments_μB": {"Pu": 3.68}, "net_spin_moment_μB_per_formula_unit": 3.86}, "without_it_on_the_same_k_points": {"sizes_of_spin_moments_μB": {"Pu": 3.86}, "net_spin_moment_μB_per_formula_unit": 4.0}, "list_of_orders": [{"order": "parallel spins", "energy_meV_per_magnetic_atom": 0}, {"order": "spins opposed in all of the Pu–Pu pairs at 7.28 Å and 1/3 at 7.40 Å", "energy_meV_per_magnetic_atom": 0.1}, {"order": "spins opposed in none of the Pu–Pu pairs at 7.28 Å and all at 7.40 Å", "energy_meV_per_magnetic_atom": 0.1}, {"order": "spins opposed in half of the Pu–Pu pairs at 7.28 Å and 2/3 at 7.40 Å", "energy_meV_per_magnetic_atom": 0.2}]}, "structure": {"cell": {"a": 12.845, "b": 7.346, "c": 7.396, "beta": 126.44}, "sites": [["K", "4i", 0.2506, 0, 0.7362], ["Pu", "2a", 0, 0, 0], ["Cl", "4i", 0.2423, 0, 0.1515], ["Cl", "8j", 0.0504, 0.2519, 0.2886]], "relaxed_in": "r²SCAN+U (U = 1 eV on Pu)", "starting_structure": "a measured one from the Crystallography Open Database"}, "ground_state": {"method": "r²SCAN+U", "program": "dft", "energy_above_hull_meV_per_atom": 17}, "notes_on_the_results": {"notes": ["By their coarse meshes of k-points, the list's energies can be several meV off.", "The crystal's relaxation moved far from the starting structure.", "Started from a learned potential's guess instead, DFT relaxes the crystal into another form, with space group C2/m and 31.05 Å³ per atom, which is 6 meV per atom lower. That form is ferromagnetic, with moments of up to 3.86 μB within atomic spheres.", "The crystal lies 17 meV per atom above another structure of this formula, one from Alexandria in space group P2_1/c.", "The magnetic order is undecided, since the lowest states are too close to rank with confidence. One of them has opposed spins and no net moment, and the values are for another. The spins lie 7.3 Å or more apart and hardly couple, so they would be paramagnetic at all but the lowest temperatures.", "This is the lowest state found from six collinear starts. The list's distances and energies, per Pu, are from rougher runs with fewer k-points, on the structure relaxed from parallel spins. With the full k-points, and relaxed only where that promised a gain, the best other state lies 0.1 meV per Pu higher. In the rougher runs, an opposed order at +0.3 meV per Pu has a gap in r²SCAN+U that is 0.09 eV wider than parallel spins'. The list leaves out further states, from +0.3 up.", "The electrons with a U may settle in several states, and this is the lowest that a search found in this cell."]}}